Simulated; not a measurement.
{"formula": "KAuF6", "space_group": "R-3m", "property": "electronic permittivity and Born charges", "method": {"name": "HSE06 perturbation theory, with the ions held, on the structure from r²SCAN", "program": "dft", "known_error": "In our tests of HSE06 on 19 crystals without moments, the electronic permittivity was typically 2% from the measured one, and at worst 35% too low."}, "notes": ["The indices and the reflectance, at normal incidence, hold well below the gap and above the vibrations, and the polarisability is by Clausius and Mossotti's relation. A single permittivity is a mean over directions, and the single index and the reflectance follow from the mean electronic permittivity. The principal indices are listed lowest first, and the birefringence is their spread.", "Tensors have x along a and y in the plane of a and b, and a Born tensor is that of the atom at its site's listed position, with a row for each direction of the field.", "The values leave out spin–orbit coupling.", "The remaining notes are on the crystal's structure and ground state.", "A real form can lie above another if it is made at high pressure or temperature. DFT can also misrank two forms, as r²SCAN puts rutile above anatase, and hcp Co above bcc.", "In our tests on compounds of Rh, Ir, Pd, Pt or Au with oxygen or a halogen, the gap in r²SCAN was typically 30 to 50% narrower than HSE06's, which may itself be too wide."], "caution": "Some of these results are doubtful; see the notes after them.", "values": {"electronic_permittivity": 2.39, "refractive_index": 1.55, "principal_refractive_indices": [1.528, 1.528, 1.582], "birefringence": 0.054, "reflectance_below_the_gap": 0.046, "electronic_polarisability_Å3_per_formula_unit": 9.13, "electronic_permittivity_tensor": [[2.33, 0, 0], [0, 2.33, 0], [0, 0, 2.5]], "born_charges_e": [{"site": "K", "mean": 1.33, "tensor": [[1.3, 0, 0], [0, 1.3, 0], [0, 0, 1.4]]}, {"site": "Au", "mean": 2.96, "tensor": [[2.84, 0, 0], [0, 2.84, 0], [0, 0, 3.2]]}, {"site": "F", "mean": -0.71, "tensor": [[-0.87, 0.32, -0.45], [0.32, -0.5, 0.26], [-0.48, 0.28, -0.77]]}]}, "structure": {"cell": {"a": 7.596, "c": 7.254}, "sites": [["K", "3a", 0, 0, 0], ["Au", "3b", 0, 0, 0.5], ["F", "18h", 0.1157, 0.8843, 0.659]], "relaxed_in": "r²SCAN", "starting_structure": "a measured one from the Crystallography Open Database"}, "ground_state": {"method": "r²SCAN", "program": "dft", "energy_above_hull_meV_per_atom": 6, "magnetic_order": "none"}, "notes_on_the_results": {"notes": ["The structure's stability wasn't tested in HSE06. In r²SCAN a vibration at Γ is imaginary, at 49i cm⁻¹.", "The remaining notes are on the crystal's structure and ground state.", "The crystal lies 6 meV per atom above another structure of this formula, one from our own calculations in space group R-3."]}, "run_times": {"this_property": ["HSE06 single point (8 atoms, 54 k-points): 7 s on 16 vCPUs (Intel Xeon).", "HSE06 DFPT permittivity and Born charges with their ground state (8 atoms, 54 k-points, further k-points of its own for the field's response): 48 s on 16 vCPUs (AMD EPYC).", "Together these used 15 vCPU-minutes."]}}